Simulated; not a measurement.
{"formula": "Sr2Ni3PdSn4", "space_group": "P-4m2", "property": "Bader charges", "method": {"name": "r²SCAN, with Bader's analysis of the density", "program": "our DFT code", "known_error": "In our tests on over 100 crystals, our DFT code's and VASP's mean charges of an element differed by 0.01 e in the median, and by about 0.3 e at most, in perchlorates, where our DFT code's match a calculation with all the electrons."}, "notes": ["Sites are numbered by element in the order of the structure's list, and are given only where an element's atoms differ by 0.05 e or more.", "A Bader charge is not an oxidation state: in a salt it's usually smaller, and in an alloy it also counts how the atoms share the space.", "Our own script averages the atoms' charges, and gives any maximum of the density on a bond between two like atoms of a non-metal or metalloid to those atoms.", "Electrons between the atoms, as in an electride, count as an atom's unless the density has a maximum there.", "The values leave out spin–orbit coupling."], "values": {"mean_charges_e": {"Sr": 1.39, "Ni": -0.56, "Pd": -0.82, "Sn": -0.07}, "charges_of_unlike_sites_e": {"Ni1": -0.41, "Ni2": -0.63}, "mean_basin_volumes_Å3": {"Sr": 18.8, "Ni": 18.2, "Pd": 22.4, "Sn": 24.7}}, "structure": {"cell": {"a": 4.537, "c": 10.355}, "sites": [["Sr", "2g", 0, 0.5, 0.2453], ["Ni", "1a", 0, 0, 0], ["Ni", "2g", 0, 0.5, 0.6234], ["Pd", "1b", 0.5, 0.5, 0], ["Sn", "1c", 0.5, 0.5, 0.5], ["Sn", "1d", 0, 0, 0.5], ["Sn", "2g", 0, 0.5, 0.8724]], "relaxed_in": "r²SCAN", "starting_structure": "a calculated one from the Alexandria database"}, "ground_state": {"method": "r²SCAN", "program": "our DFT code", "energy_above_hull_meV_per_atom": 26, "magnetic_order": "none"}, "run_times": {"this_property": ["Our DFT code, r²SCAN single point with Bader charges (10 atoms, 432 k-points): 47 s on 4 vCPUs (AMD EPYC)."]}}